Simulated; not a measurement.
{"formula": "Fe2VSn", "space_group": "Fm-3m", "property": "relaxed structure and ground state", "method": {"name": "RPBE", "program": "dft", "in_general": "The crystal is relaxed with density functional theory in a plane-wave PAW code, using RPBE, a GGA functional, with spin. DFT starts from a learned potential's guess (PET-MAD or PET-OMat) where that lies near the starting structure, and from the starting structure too where the guess goes far. A few collinear magnetic orders are tried wherever a moment survives, and the relaxation keeps the starting symmetry unless such an order lowers it. All this is at 0 K, for perfectly ordered crystals, without zero-point energy, spin–orbit coupling, a Hubbard U or long-range dispersion forces."}, "structure": {"cell": {"a": 6.078}, "sites": [["Fe", "8c", 0.25, 0.25, 0.25], ["V", "4a", 0, 0, 0], ["Sn", "4b", 0.5, 0.5, 0.5]], "relaxed_in": "RPBE", "starting_structure": "a measured one from the Crystallography Open Database", "before_relaxation": {"space_group": "Fm-3m", "cell": {"a": 5.959}, "sites": [["Fe", "8c", 0.25, 0.25, 0.25], ["V", "4a", 0, 0, 0], ["Sn", "4b", 0.5, 0.5, 0.5]]}}, "values": {"volume_Å3_per_atom": 14.03, "density_g_per_cm3": 8.32, "formation_energy_eV_per_atom": 0.002, "band_gap_eV": 0.0, "magnetic_order": "antiferromagnetic", "net_spin_moment_μB_per_formula_unit": 0.0, "largest_atomic_spin_moment_μB": 1.66}, "measured": ["Measured at an unlisted temperature: a = 5.959 Å (Buschow et al., Journal of Magnetism and Magnetic Materials 38, 1, 1983; COD 1523356). The relaxed volume is 6.1% larger."], "notes_on_the_results": {"notes": ["Relaxed Fe₂VSn: space group Fm-3m, 4 atoms in the primitive cell, 14.03 Å³ per atom, 8.32 g/cm³", "Neighbours: Fe has 4 V at 2.63 Å, 4 Sn at 2.63 Å and 6 Fe at 3.04 Å. V has 8 Fe at 2.63 Å and 6 Sn at 3.04 Å. Sn has 8 Fe at 2.63 Å and 6 V at 3.04 Å.", "Formation energy: 0.002 eV per atom, from ferromagnetic bcc Fe (space group Im-3m), bcc V (space group Im-3m) and grey Sn (space group Fd-3m).", "Magnetism: antiferromagnetic, with no net moment. Spins are opposed in 1/3 of the Fe–Fe pairs at 3.04 Å and in 2/3 at 4.30 Å. The spins form alternating (100) layers, 3.0 Å apart. The moments within atomic spheres, whose radii are about 0.4 of each atom's shortest bond and so grow with it, are Fe ±1.66 μB.", "This is the lowest state found from 14 collinear starts. On the structure relaxed from parallel spins, rougher runs with fewer k-points give the states these energies in meV per Fe, by the share of pairs that are opposed: this order (1/3 of Fe–Fe at 3.05 Å), −82; half of Fe–Fe at 3.05 Å, −45; Fe opposed to V (all of Fe–V at 2.64 Å and none of Fe–Fe at 3.05 Å) (0.9 μB on V), 0. With each relaxed and with the full k-points, this state lies 95 meV per Fe below the state that parallel spins led to. Some spins of a parallel start turned over by themselves, so there is no relaxed parallel state to compare with. The list leaves out further states, from +2.0 up.", "This order strains the crystal by up to 2.6%, which is averaged out in the structure above.", "Band gap (RPBE): none, so it is a metal. The density of states at the Fermi level, averaged over about 0.1 eV, is 0.51 per eV per atom."]}, "run_times": {"this_calculation": ["RPBE single point, 14 runs: from 3 s (4 atoms, 6×6×6 k-mesh, spin-polarised) to 22 s (8 atoms, 768 k-points, spin-polarised) on 4 vCPUs, summing to 1.7 min.", "RPBE relaxation, 4 runs (spin-polarised): from 10 s (4 atoms, 9×9×9 k-mesh, 9 steps) to 25 s (4 atoms, 16×16×16 k-mesh, 5 steps) on 4 vCPUs, summing to 83 s.", "RPBE single point, 3 runs (spin-polarised, light settings): from 5 s to 36 s (both of those: 4 atoms, 8×8×8 k-mesh) on 4 vCPUs (Intel Xeon), summing to 54 s.", "RPBE single point with band energies (8 atoms, 768 k-points, bands at 193 k-points, spin-polarised): 10 s on 16 vCPUs (Intel Xeon).", "Together these used 18 vCPU-minutes."]}}